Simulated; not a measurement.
{"property": "formation energy and charge levels of a defect in a 2D semiconductor or insulator", "host": "monolayer MoS₂ (2H)", "formula": "MoS2", "defect": "H on a site of S beside a vacancy on a site of S in the same plane of atoms", "symbol": "H_S–v_S", "series": ["Atoms on a site of S, beside a vacancy on a site of S in the same plane of atoms, in monolayer MoS₂, with what is put in changing", "Monolayers with H on the site of an anion beside a vacancy on the site of an anion in the same plane of atoms, with the host changing"], "method": "Plane-wave PAW DFT in our DFT code, on a free-standing monolayer that repeats only in its plane, with no symmetry and no vibrations. r²SCAN+rVV10 made 70 rough relaxations in a cell of 48 sites at one k-point, from different sites, remade bonds, random moves and net spins, and from the lowest neutral shapes among 120 relaxations in a learned potential. The search had no starts from the learned potential PET-MAD. In 3,051 other cases its starts gave a neutral form over 0.1 eV (4% of a typical gap) below the other first starts' in 1.0%, and such a form of another defect in 2.4%. That test covered only neutral states. r²SCAN+rVV10 relaxed the lowest few at each charge in the main cell of 108 sites at Γ, and HSE06, which has no dispersion here, relaxed the lowest few of those, and each charge's shape at the next. r²SCAN+rVV10 also tried HSE06's lowest. rev-vdW-DF2 relaxed only r²SCAN+rVV10's lowest, or failing that HSE06's. Each of these three functionals has its own lattice, which is held. Forces were brought under 0.025 eV/Å. The charges from −2 to +2 were tried. The screened hybrid is a single point on HSE06's structure. It is r²SCAN with a share of exact exchange that follows the sheet's calculated screening, from 6% at short range to 100% at long range. Spin–orbit coupling is only in the values that name it, which are single points with any moment along the normal. Each listed charge's lowest state in the main cell was tested by our DFT code's search for lower electronic states. A charged cell is corrected to a lone defect by our own form of the dielectric-slab correction (after Komsa and others, Phys. Rev. X 4, 031044), with r²SCAN+rVV10's static polarisabilities and the far atoms' potentials.", "lab_check_and_known_error": "This kind missed its lab check for levels, sites and ionisation energies, and passed it for the type of doping. The levels were measured by tunnelling in Mo and W dichalcogenides on substrates, while these sheets are free, and are themselves uncertain by 0.1 to 0.35 eV. With spin–orbit shifts added, HSE06's one-electron levels missed 21 measured depths by 0.30 eV on average (14% of the gap, against a mark of 10%), mostly by being shallower, and ordered 87% of clearly different pairs rightly. Its charge transition levels missed 12 by 0.29 eV (15%), the screened hybrid's by 0.27 (14%), and both ordered only 55% rightly. HSE06 had the measured type of doping in 24 of 26 cases, and the site, shape or spin in 10 of 14, some of them measured on thicker crystals, and two hosts' ionisation energies missed by 3% on average. Before doubtful measurements were set aside those were 25 of 29, 10 of 15 and, for three hosts, 6%. No formation energy was checked against a measurement. In r²SCAN+rVV10, and mostly in Mo and W dichalcogenides, a cell about twice as large moved formation energies and levels by 0.02 eV on average (under 1% of the mean energy or gap), though a shallow carrier's can move by 0.2. In that functional VASP repeated 49 formation energies to 0.02 eV on average (0.7% of their mean size), and 99 levels to under 0.01 eV (0.3% of the gap). In 59 cases from across this kind, a search with three times the starts found an HSE06 state that was over 0.1 eV lower (4% of a typical gap) at 10 of 195 charges, by up to 0.85 eV, though at none in a Mo or W dichalcogenide.", "definitions": "A defect counts as named while its guests stay near their sites and no other atom leaves its own by most of a bond. Other defects of the same atoms, such as swaps, weren't searched in full. Charge transition levels are thermodynamic, between the lowest shapes and spins found at each charge, and include the weakly screened energy of charging a sheet in vacuum. Of the band gaps, only the screened hybrid's and G₀W₀'s have that energy too, so a level just beyond another method's edge (a negative depth) can be inside a free sheet's gap. The screened hybrid's depths can be a few tenths of an eV too large, as its gap is mostly wider than G₀W₀'s and lacks spin–orbit coupling. A substrate or a dielectric would narrow the gap, and make donors and acceptors shallower. A carrier spreads over the cell if its mean weight on the outer half of the atoms is over 60% of that on all. A charge that is only such a carrier isn't counted, and a method that doesn't hold a charge has no value for its levels. A defect that is positive at mid-gap acts as a donor, and one that is negative as an acceptor, while a neutral one may still be a deep trap. There two charges are given where a level lies within 0.1 eV, and a neutral defect's spread carrier counts as given up. The screening length is 2π times the in-plane polarisability. One-electron levels are Kohn–Sham eigenvalues above that method's valence band, aligned by the far atoms with no charge correction. They're among the ten bands on either side of the last filled one, less those that spread over the cell. Without spin or spin–orbit coupling each holds two electrons. HSE06's solid reservoirs have r²SCAN+rVV10's cells, which are scaled to its own minimum unless they hold layers, chains or molecules. In a limit that is rich in one of the host's elements, the monolayer sets the other's, and no further compound is considered. A method in which the monolayer is unstable against its elements has no such limits. Heights count from the bent sheet, and nearest atoms are in Å from the defect's middle, with z along the normal. Moments are Hirshfeld's. A small v is a vacancy.", "notes": ["H_S–v_S(-2) has opposed moments in HSE06, which favours them, so it may be a broken-symmetry stand-in for the true spin state. Its largest moment is 0.8 μB there, and 0.5 in r²SCAN+rVV10.", "At the charge +2, r²SCAN+rVV10 didn't hold a further hole at the defect."], "host_values": {"lattice_constants_Å": {"HSE06": [3.15], "r²SCAN+rVV10": [3.172], "rev-vdW-DF2": [3.17]}, "bonds_in_HSE06_Å": {"Mo–S": [2.39]}, "band_gap_eV": {"HSE06": 2.22, "screened hybrid": 2.75, "r²SCAN+rVV10": 1.77, "rev-vdW-DF2": 1.73, "r²SCAN+rVV10 with spin–orbit coupling": 1.73, "G₀W₀ from r²SCAN, on HSE06's structure": 2.49}, "valence_band_from_the_vacuum_eV": {"HSE06": -6.38, "screened hybrid": -6.66, "r²SCAN+rVV10": -6.16, "rev-vdW-DF2": -6.16, "r²SCAN+rVV10 with spin–orbit coupling": -6.12}, "static_screening_length_in_r²SCAN+rVV10_Å": 42.2, "formation_energy_eV_per_formula_unit": {"HSE06": -2.92, "r²SCAN+rVV10": -2.78, "rev-vdW-DF2": -2.68}}, "formation_energy_when_neutral_eV": {"from H₂ gas and α-S": {"HSE06": 5.39, "r²SCAN+rVV10": 5.47, "rev-vdW-DF2": 5.31}, "on the two limits": "They are lower bounds, since a guest's own compounds with the host's elements may form first, which can raise them by several eV.", "Mo-rich, with H from H₂ gas": {"HSE06": 2.47, "r²SCAN+rVV10": 2.69, "rev-vdW-DF2": 2.63}, "S-rich, with H from H₂ gas": {"HSE06": 5.39, "r²SCAN+rVV10": 5.47, "rev-vdW-DF2": 5.31}}, "energy_to_part_it_into_its_two_neutral_defects_eV": {"HSE06": 0.05, "r²SCAN+rVV10": 0.1, "rev-vdW-DF2": 0.13}, "charge_with_the_Fermi_level_at_mid_gap": {"HSE06": "0", "screened hybrid": "0", "r²SCAN+rVV10": "0", "rev-vdW-DF2": "0"}, "charges_stable_within_the_gap": {"HSE06": [1, 0, -1], "screened hybrid": [1, 0, -1]}, "charge_transition_levels": [{"transition": "(+1/0)", "from_the_vacuum_eV": {"HSE06": -5.74, "screened hybrid": -5.75, "r²SCAN+rVV10": -5.76, "rev-vdW-DF2": -5.78, "r²SCAN+rVV10 with spin–orbit coupling": -5.76}, "above_the_valence_band_eV": {"HSE06": 0.63, "screened hybrid": 0.9, "r²SCAN+rVV10": 0.4, "rev-vdW-DF2": 0.38, "r²SCAN+rVV10 with spin–orbit coupling": 0.36}, "below_the_conduction_band_eV": {"HSE06": 1.59, "screened hybrid": 1.85, "r²SCAN+rVV10": 1.37, "rev-vdW-DF2": 1.35, "r²SCAN+rVV10 with spin–orbit coupling": 1.37}}, {"transition": "(0/-1)", "from_the_vacuum_eV": {"HSE06": -4.81, "screened hybrid": -4.79, "r²SCAN+rVV10": -4.79, "rev-vdW-DF2": -4.74, "r²SCAN+rVV10 with spin–orbit coupling": -4.78}, "above_the_valence_band_eV": {"HSE06": 1.57, "screened hybrid": 1.87, "r²SCAN+rVV10": 1.37, "rev-vdW-DF2": 1.42, "r²SCAN+rVV10 with spin–orbit coupling": 1.34}, "below_the_conduction_band_eV": {"HSE06": 0.66, "screened hybrid": 0.88, "r²SCAN+rVV10": 0.4, "rev-vdW-DF2": 0.31, "r²SCAN+rVV10 with spin–orbit coupling": 0.39}}, {"transition": "(-1/-2)", "from_the_vacuum_eV": {"HSE06": -3.75, "screened hybrid": -3.71, "r²SCAN+rVV10": -3.8, "rev-vdW-DF2": -3.88, "r²SCAN+rVV10 with spin–orbit coupling": -3.8}, "above_the_valence_band_eV": {"HSE06": 2.63, "screened hybrid": 2.95, "r²SCAN+rVV10": 2.36, "rev-vdW-DF2": 2.28, "r²SCAN+rVV10 with spin–orbit coupling": 2.33}, "below_the_conduction_band_eV": {"HSE06": -0.4, "screened hybrid": -0.2, "r²SCAN+rVV10": -0.6, "rev-vdW-DF2": -0.55, "r²SCAN+rVV10 with spin–orbit coupling": -0.6}}], "agreement_of_the_methods": "HSE06, r²SCAN+rVV10 and rev-vdW-DF2 agree on the sign of the formation energy from the elements, and span 0.16 eV, or 3% of the largest. HSE06, screened hybrid, r²SCAN+rVV10 and rev-vdW-DF2 agree on its charge at mid-gap. From the vacuum, the 4 functionals' (+1/0) levels span 0.04 eV, or 2% of HSE06's gap. From the vacuum, the 4 functionals' (0/-1) levels span 0.07 eV, or 3% of HSE06's gap. From the vacuum, the 4 functionals' (-1/-2) levels span 0.17 eV, or 8% of HSE06's gap.", "states": [{"charge": 1, "method": "HSE06", "net_spin_μB": 0, "structure": "One H lies 0.62 Å inwards from a site of S, with 3 Mo at 1.98, 2.04 and 2.07 Å. A site of S is empty, and around it Mo–Mo is 2.99, 3.03 and 3.08 Å, against 3.15 Å in the perfect sheet. The two sites are 3.15 Å apart, in one plane of atoms.", "Bader_charges_e": ["H -0.41"], "one_electron_levels_in_the_gap_eV": {"HSE06": ["1.31: empty, 64% on Mo, 30% on S, 6% on H", "1.37: empty, 65% on Mo, 28% on S, 6% on H", "1.77: empty, 69% on Mo, 28% on S", "1.95: empty, 74% on Mo, 24% on S"], "r²SCAN+rVV10 with spin–orbit coupling": ["0.80 (×2): empty", "0.87 (×2): empty", "1.23 (×2): empty", "1.39 (×2): empty"]}, "charge_correction_eV": 0.75, "nearest_atoms": ["H 0.79 -1.35 0.83", "Mo 2.29 -0.50 -0.14", "Mo 0.79 -3.16 -0.11", "Mo -0.75 -0.42 -0.19", "Mo 0.72 2.18 -0.16", "Mo -2.32 2.23 -0.12", "S 0.76 -1.40 -1.72", "S 2.17 1.24 1.45", "S -2.20 -1.26 1.45", "S 0.72 3.95 1.45", "S -3.83 1.35 1.48", "S 3.83 -1.38 1.47", "S -0.74 -4.03 1.49", "S -2.32 4.00 1.47", "S 2.33 -4.05 1.48", "S -0.82 1.34 -1.73", "Mo -2.30 -3.15 -0.06"]}, {"charge": 0, "method": "HSE06", "net_spin_μB": 1, "structure": "One H lies 0.67 Å inwards from a site of S, with 3 Mo at 1.99, 2.02 and 2.04 Å. A site of S is empty, and around it Mo–Mo is 3.04 (×2) and 3.10 Å, against 3.15 Å in the perfect sheet. The two sites are 3.15 Å apart, in one plane of atoms.", "largest_moments_μB": ["Mo 0.37", "Mo 0.35", "Mo 0.15", "Mo -0.08", "Mo 0.08"], "Bader_charges_e": ["H -0.40"], "one_electron_levels_in_the_gap_eV": {"HSE06": ["0.63: up, filled, 63% on Mo, 30% on S, 7% on H", "1.57: up, empty, 68% on Mo, 27% on S, 5% on H", "1.83: up, empty, 71% on Mo, 27% on S", "2.03: up, empty, 73% on Mo, 24% on S", "1.59: down, empty, 67% on Mo, 29% on S", "1.70: down, empty, 69% on Mo, 26% on S, 5% on H", "2.02: down, empty, 68% on Mo, 27% on S, 5% on H"], "r²SCAN+rVV10 with spin–orbit coupling": ["0.62: filled", "1.08 (×2): empty", "1.17: empty", "1.34: empty", "1.49 (×2): empty"]}, "nearest_atoms": ["H 0.78 -1.38 0.77", "Mo 0.77 -3.14 -0.15", "Mo -0.72 -0.42 -0.18", "Mo 2.29 -0.40 -0.20", "Mo -2.29 2.25 -0.12", "Mo 0.74 2.23 -0.18", "S 0.77 -1.36 -1.76", "S 2.18 1.29 1.45", "S -2.19 -1.25 1.46", "S 3.81 -1.32 1.43", "S 0.74 3.99 1.44", "S -3.81 1.38 1.49", "S -2.30 4.03 1.47", "S -0.74 -4.00 1.49", "S 2.32 -4.01 1.46", "S -0.80 1.35 -1.72", "Mo -2.30 -3.13 -0.06", "Mo 3.91 -3.16 -0.08"]}, {"charge": -1, "method": "HSE06", "net_spin_μB": 2, "structure": "One H lies 0.69 Å inwards and 0.09 Å sideways from a site of S, with 3 Mo at 1.97, 1.99 and 2.08 Å. A site of S is empty, and around it Mo–Mo is 2.96, 3.08 and 3.15 Å, against 3.15 Å in the perfect sheet. The two sites are 3.15 Å apart, in one plane of atoms.", "largest_moments_μB": ["Mo 0.54", "Mo 0.50", "Mo 0.49", "Mo 0.49", "Mo -0.20", "Mo -0.06"], "Bader_charges_e": ["H -0.38"], "one_electron_levels_in_the_gap_eV": {"HSE06": ["0.75: up, filled, 64% on Mo, 28% on S, 8% on H", "0.85: up, filled, 67% on Mo, 29% on S", "2.01: up, empty, 69% on Mo, 27% on S", "0.22: down, filled, 68% on Mo, 31% on S", "1.89: down, empty, 68% on Mo, 28% on S", "2.15: down, empty, 67% on Mo, 28% on S, 5% on H"], "r²SCAN+rVV10 with spin–orbit coupling": ["0.19: filled", "0.79: filled", "0.91: filled", "1.38: empty", "1.51: empty", "1.58: empty", "1.66: empty"]}, "charge_correction_eV": 0.75, "nearest_atoms": ["H 0.82 -1.39 0.75", "Mo 0.75 -3.14 -0.16", "Mo 2.27 -0.42 -0.20", "Mo -0.73 -0.38 -0.18", "Mo 0.70 2.21 -0.20", "Mo -2.38 2.31 -0.18", "S 0.73 -1.36 -1.76", "S -2.21 -1.22 1.45", "S 2.13 1.28 1.45", "S 0.69 3.98 1.42", "S 3.79 -1.32 1.43", "S -3.86 1.41 1.47", "S -0.76 -3.98 1.49", "S -2.35 4.05 1.45", "S 2.29 -4.00 1.46", "S -0.86 1.38 -1.73", "Mo 3.89 -3.15 -0.08", "Mo -2.34 -3.12 -0.05"], "next_states_found": [{"higher_by_eV": {"HSE06": 0.07}, "net_spin_μB": 0, "structure": "One H lies 0.66 Å inwards and 0.20 Å sideways from a site of S, with 3 Mo at 1.90, 2.03 and 2.16 Å. A site of S is empty, and around it Mo–Mo is 2.94, 3.05 and 3.17 Å, against 3.15 Å in the perfect sheet. The two sites are 3.15 Å apart, in one plane of atoms. Its moments are opposed (a broken-symmetry state), so this isn't a true gap between multiplets."}]}, {"charge": -2, "method": "HSE06", "net_spin_μB": 1, "structure": "One H lies 0.68 Å inwards and 0.24 Å sideways from a site of S, with 2 Mo at 1.94 and 1.96 Å. From it, that site's other neighbours are 1 Mo at 2.23 Å. A site of S is empty, and around it Mo–Mo is 3.04, 3.07 and 3.17 Å, against 3.15 Å in the perfect sheet. The two sites are 3.15 Å apart, in one plane of atoms.", "largest_moments_μB": ["Mo 0.78", "Mo 0.70", "Mo -0.58", "Mo -0.55", "Mo 0.49", "Mo 0.09", "Mo -0.07"], "Bader_charges_e": ["H -0.39"], "one_electron_levels_in_the_gap_eV": {"HSE06": ["0.18: up, filled, 69% on Mo, 31% on S", "0.37: up, filled, 69% on Mo, 29% on S", "0.88: up, filled, 65% on Mo, 28% on S, 8% on H", "1.11: up, filled, 64% on Mo, 29% on S, 7% on H", "0.14: down, filled, 65% on Mo, 34% on S", "0.24: down, filled, 65% on Mo, 34% on S", "1.07: down, filled, 71% on Mo, 28% on S"], "r²SCAN+rVV10 with spin–orbit coupling": ["0.07 (×2): filled", "0.14 (×2): filled", "0.20: filled", "0.41: filled", "1.03: filled", "1.07: filled", "1.12: filled", "1.72: empty"]}, "charge_correction_eV": 3.05, "nearest_atoms": ["H 0.76 -1.25 0.74", "Mo -0.76 -0.51 -0.24", "Mo 2.34 -0.55 -0.20", "Mo 0.82 -3.28 -0.18", "Mo -2.33 2.11 -0.20", "S 0.80 -1.48 -1.77", "Mo 0.84 2.07 -0.24", "S 2.24 1.16 1.45", "S -2.18 -1.36 1.45", "S 0.77 3.83 1.40", "S 3.84 -1.46 1.44", "S -0.70 -4.11 1.46", "S -3.80 1.24 1.46", "S -2.29 3.87 1.43", "S 2.34 -4.13 1.45", "S -0.77 1.27 -1.77"], "next_states_found": [{"higher_by_eV": {"HSE06": 0.05}, "net_spin_μB": 1, "structure": "One H lies 0.71 Å inwards and 0.05 Å sideways from a site of S, with 3 Mo at 1.98, 2.02 and 2.05 Å. A site of S is empty, and around it Mo–Mo is 3.09 and 3.12 (×2) Å, against 3.15 Å in the perfect sheet. The two sites are 3.15 Å apart, in one plane of atoms. Its moments are opposed (a broken-symmetry state), so this isn't a true gap between multiplets."}, {"higher_by_eV": {"HSE06": 0.07}, "net_spin_μB": 3, "structure": "One H lies 0.70 Å inwards and 0.13 Å sideways from a site of S, with 3 Mo at 1.94, 1.99 and 2.15 Å. A site of S is empty, and around it Mo–Mo is 3.06 (×2) and 3.19 Å, against 3.15 Å in the perfect sheet. The two sites are 3.15 Å apart, in one plane of atoms. The sheet bends by 0.1 Å across the cell. Its moments are opposed (a broken-symmetry state), so this isn't a true gap between multiplets."}]}], "run_times": ["r²SCAN+rVV10 single point in our DFT code (48 atoms): 16 s on 4 vCPUs (AMD EPYC).", "r²SCAN+rVV10 rough relaxations of the search, up to eight in turn, in our DFT code, 16 runs (47 atoms): 47 to 1,535 s each on 4 vCPUs (AMD EPYC 9755).", "relaxations with a learned potential, and not DFT (47 atoms): 2 s on one shared H100.", "r²SCAN+rVV10 single point in our DFT code, 6 runs (107 to 108 atoms): 28 to 171 s each on 16 vCPUs (AMD EPYC, AMD EPYC 9755).", "r²SCAN+rVV10 relaxation in our DFT code, 10 runs (107 atoms): 92 to 417 s each on 16 vCPUs (AMD EPYC 9755, Intel Xeon 6975P-C).", "HSE06 single point in our DFT code (108 atoms): 13 s on one H200.", "HSE06 relaxation in our DFT code, 10 runs (107 atoms): 12 to 39 s each on one H100.", "HSE06 search for a lower electronic state in our DFT code, 4 runs (107 atoms): 43 to 58 s each on one H100.", "r²SCAN+rVV10 search for a lower electronic state in our DFT code, 5 runs (107 atoms): 418 to 968 s each on 16 vCPUs (AMD EPYC 9755).", "screened hybrid single point in our DFT code (108 atoms): 24 s on one H200.", "screened hybrid single point with a search for a lower electronic state in our DFT code, 4 runs (107 atoms): 40 to 123 s each on one H100.", "rev-vdW-DF2 single point in our DFT code (108 atoms): 30 s on 16 vCPUs (AMD EPYC).", "rev-vdW-DF2 relaxation with a search for a lower electronic state in our DFT code, 4 runs (107 atoms): 114 to 456 s each on 16 vCPUs (AMD EPYC 9755, Intel Xeon 6975P-C).", "r²SCAN+rVV10 spin–orbit single point in our DFT code (108 atoms): 11 s on one H200.", "r²SCAN+rVV10 spin–orbit single point with a search for a lower electronic state in our DFT code, 4 runs (107 atoms): 17 to 39 s each on one H100."]}